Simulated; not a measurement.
{"series": "Wet etching of Ge(OH)₃–OSiH₃, with 2 further water molecules", "what_changes": "the etchant", "about": "These values are gathered from the members' own records, and the series may have further members that aren't given here. A pair of members is compared in the methods that have both. The methods disagree on it if two put it in opposite orders, each by more than any stated margin, and it's otherwise too close to tell if one is within that margin. Signs are counted likewise. A percentage is null where the mean size is within the margin. Agreement between methods doesn't show that they're right.", "quantities": [{"quantity": "the free-energy barrier at 25 °C, in kJ/mol, as the largest rise from the separate reactants, their complex or an intermediate", "methods_and_checks": ["Each cluster is a free molecule, whose name gives the bond that breaks after a dash, or as atoms 1 and 2 of its SMILES, and one step's rate isn't a film's etch rate. The functionals' values are def2-TZVPD single points by PySCF 2.15.1, in SMD water unless another continuum is named, on B3LYP-D4's structures, which a learned potential proposed, and with B3LYP-D4's vibrations. Any CCSD(T) is Psi4 1.11's DLPNO, with MP2's correction to the basis limit and ωB97M-V's solvation. The separate reactants are the cluster alone, and the etchant with its waters, each at 1 mol/L but for water, which is pure. Every method's barrier is along the path whose top is the lowest found by ωB97M-V, though it may start from a minimum beside that path, and every method's highest free energy is on that same path, which needn't be the lowest by the other methods. These calculations missed their check against measurements. ωB97M-V's barriers are 13 kJ/mol (17%) off on average for molecules in water, and order 49 of 53 clearly different pairs rightly, but its differences are about as far off as the measured ones are large. Against films' etch rates it's 27 kJ/mol (30%) off for Si, Ge and their compounds, and 44 (54%) too low for metals' oxides. It orders only 24 of 35 clear pairs of films rightly, and wrongly makes nitride faster than silica in dilute HF, and Ge slower than Si in H₂O₂.", {"for": ["OH⁻", "H₃O⁺ (hydrolysis)"], "about": "Water's own path also runs in such a bath, so a barrier above water's doesn't mean that this etchant slows the step."}, {"for": ["H₃O⁺ (hydrolysis)"], "about": "H₃O⁺ has to stay beside the bond, and one of its own few waters attacks, so its barrier is probably higher than in a bath. "}], "members": [{"member": "water", "note": "Associative.", "ωB97M-V": 62.4, "PBE0-D3(BJ)": 57.1, "r²SCAN-D4": 41.6, "LC-ωPBE-D3(BJ)": 64.5, "ωB97M-V in C-PCM": 69.5}, {"member": "OH⁻", "note": "Associative.", "ωB97M-V": 33.2, "PBE0-D3(BJ)": 38.2, "r²SCAN-D4": 28.5, "LC-ωPBE-D3(BJ)": 38.3, "ωB97M-V in C-PCM": 29.2}, {"member": "H₃O⁺ (hydrolysis)", "note": "Associative.", "PBE0-D3(BJ)": 58.4, "r²SCAN-D4": 50.3, "LC-ωPBE-D3(BJ)": 61.6, "ωB97M-V in C-PCM": 51.1}, {"member": "HF", "note": "Associative.", "ωB97M-V": 36.0, "PBE0-D3(BJ)": 36.6, "r²SCAN-D4": 24.8, "LC-ωPBE-D3(BJ)": 41.1, "ωB97M-V in C-PCM": 37.3}, {"member": "F⁻", "note": "Associative.", "ωB97M-V": 57.1, "PBE0-D3(BJ)": 47.0, "r²SCAN-D4": 47.4, "LC-ωPBE-D3(BJ)": 55.9, "CCSD(T)": 50.6, "ωB97M-V in C-PCM": 53.6}, {"member": "HF₂⁻", "note": "Associative.", "ωB97M-V": 44.5, "PBE0-D3(BJ)": 48.0, "r²SCAN-D4": 36.4, "LC-ωPBE-D3(BJ)": 53.9, "ωB97M-V in C-PCM": 39.6}, {"member": "H₃PO₄", "note": "Associative.", "ωB97M-V": 44.0, "PBE0-D3(BJ)": 43.9, "r²SCAN-D4": 39.0, "LC-ωPBE-D3(BJ)": 48.5, "ωB97M-V in C-PCM": 42.5}]}, {"quantity": "the path's highest free energy above the separate reactants at 25 °C, in kJ/mol", "methods_and_checks": ["Each cluster is a free molecule, whose name gives the bond that breaks after a dash, or as atoms 1 and 2 of its SMILES, and one step's rate isn't a film's etch rate. The functionals' values are def2-TZVPD single points by PySCF 2.15.1, in SMD water unless another continuum is named, on B3LYP-D4's structures, which a learned potential proposed, and with B3LYP-D4's vibrations. Any CCSD(T) is Psi4 1.11's DLPNO, with MP2's correction to the basis limit and ωB97M-V's solvation. The separate reactants are the cluster alone, and the etchant with its waters, each at 1 mol/L but for water, which is pure. Every method's barrier is along the path whose top is the lowest found by ωB97M-V, though it may start from a minimum beside that path, and every method's highest free energy is on that same path, which needn't be the lowest by the other methods. These calculations missed their check against measurements. ωB97M-V's barriers are 13 kJ/mol (17%) off on average for molecules in water, and order 49 of 53 clearly different pairs rightly, but its differences are about as far off as the measured ones are large. Against films' etch rates it's 27 kJ/mol (30%) off for Si, Ge and their compounds, and 44 (54%) too low for metals' oxides. It orders only 24 of 35 clear pairs of films rightly, and wrongly makes nitride faster than silica in dilute HF, and Ge slower than Si in H₂O₂.", {"for": ["OH⁻", "H₃O⁺ (hydrolysis)"], "about": "Water's own path also runs in such a bath, so a barrier above water's doesn't mean that this etchant slows the step."}, {"for": ["H₃O⁺ (hydrolysis)"], "about": "H₃O⁺ has to stay beside the bond, and one of its own few waters attacks, so its barrier is probably higher than in a bath. "}], "members": [{"member": "water", "ωB97M-V": 62.4, "PBE0-D3(BJ)": 57.1, "r²SCAN-D4": 41.6, "LC-ωPBE-D3(BJ)": 64.5, "ωB97M-V in C-PCM": 69.5}, {"member": "OH⁻", "ωB97M-V": 12.5, "PBE0-D3(BJ)": 15.0, "r²SCAN-D4": 2.2, "LC-ωPBE-D3(BJ)": 21.0, "ωB97M-V in C-PCM": -4.3}, {"member": "H₃O⁺ (hydrolysis)", "PBE0-D3(BJ)": 58.4, "r²SCAN-D4": 50.3, "LC-ωPBE-D3(BJ)": 61.6, "ωB97M-V in C-PCM": 51.1}, {"member": "HF", "ωB97M-V": 36.0, "PBE0-D3(BJ)": 36.6, "r²SCAN-D4": 24.8, "LC-ωPBE-D3(BJ)": 41.1, "ωB97M-V in C-PCM": 37.3}, {"member": "F⁻", "ωB97M-V": 43.9, "PBE0-D3(BJ)": 41.7, "r²SCAN-D4": 29.0, "LC-ωPBE-D3(BJ)": 53.6, "CCSD(T)": 47.7, "ωB97M-V in C-PCM": 31.2}, {"member": "HF₂⁻", "ωB97M-V": 44.5, "PBE0-D3(BJ)": 48.0, "r²SCAN-D4": 36.4, "LC-ωPBE-D3(BJ)": 53.9, "ωB97M-V in C-PCM": 39.6}, {"member": "H₃PO₄", "ωB97M-V": 44.0, "PBE0-D3(BJ)": 43.9, "r²SCAN-D4": 39.0, "LC-ωPBE-D3(BJ)": 48.5, "ωB97M-V in C-PCM": 42.5}]}, {"quantity": "the free energy of the whole reaction with the neutral reagent, between separate molecules with no explicit water at 25 °C, in kJ/mol", "methods_and_checks": ["Each cluster is a free molecule, whose name gives the bond that breaks after a dash, or as atoms 1 and 2 of its SMILES, and one step's rate isn't a film's etch rate. The functionals' values are def2-TZVPD single points by PySCF 2.15.1, in SMD water unless another continuum is named, on B3LYP-D4's structures, which a learned potential proposed, and with B3LYP-D4's vibrations. Any CCSD(T) is Psi4 1.11's DLPNO, with MP2's correction to the basis limit and ωB97M-V's solvation. The separate reactants are the cluster alone, and the etchant with its waters, each at 1 mol/L but for water, which is pure.", "Against eight measured equilibria, ωB97M-V's net reactions are 28 kJ/mol (109%) too favourable for the four in which HF replaces a borate's OH, and 6 (47%) off on average for the rest.", {"for": ["HF"], "about": "Against the NBS tables (Wagman et al., J. Phys. Chem. Ref. Data 11, Suppl. 2, 1982), ωB97M-V in SMD hydrates a lone HF 14 kJ/mol (43%) too weakly, and a water 4 kJ/mol (16%) too strongly, which by itself makes the side with HF too high."}], "members": [{"member": "water", "ωB97M-V": 0.3, "PBE0-D3(BJ)": 0.3, "r²SCAN-D4": -0.8, "LC-ωPBE-D3(BJ)": 1.9, "CCSD(T)": 1.5, "ωB97M-V in C-PCM": 1.9}, {"member": "HF", "ωB97M-V": -21.6, "PBE0-D3(BJ)": -20.3, "r²SCAN-D4": -24.2, "LC-ωPBE-D3(BJ)": -19.8, "CCSD(T)": -17.1, "ωB97M-V in C-PCM": -17.2}, {"member": "H₃PO₄", "ωB97M-V": 6.5, "PBE0-D3(BJ)": 6.0, "r²SCAN-D4": 6.7, "LC-ωPBE-D3(BJ)": 7.1, "CCSD(T)": 7.7, "ωB97M-V in C-PCM": 9.4}], "agreement": {"margin": 4.0, "all methods": {"on_each_member's_sign": {"agree": 2, "disagree": 0, "too_close_to_tell": 1}, "on_each_pair's_order": {"agree": 3, "disagree": 0}}, "PBE0-D3(BJ) against ωB97M-V": {"on_each_member's_sign": {"agree": 2, "disagree": 0, "too_close_to_tell": 1}, "on_each_pair's_order": {"agree": 3, "disagree": 0}, "mean_difference": 0.267, "mean_absolute_difference_as_percent_of_the_mean_size": 6.3, "mean_absolute_difference_in_changes_between_members_as_percent_of_their_mean_size": 6.4}, "r²SCAN-D4 against ωB97M-V": {"on_each_member's_sign": {"agree": 2, "disagree": 0, "too_close_to_tell": 1}, "on_each_pair's_order": {"agree": 3, "disagree": 0}, "mean_difference": -1.17, "mean_absolute_difference_as_percent_of_the_mean_size": 13.7, "mean_absolute_difference_in_changes_between_members_as_percent_of_their_mean_size": 10.0}, "LC-ωPBE-D3(BJ) against ωB97M-V": {"on_each_member's_sign": {"agree": 2, "disagree": 0, "too_close_to_tell": 1}, "on_each_pair's_order": {"agree": 3, "disagree": 0}, "mean_difference": 1.33, "mean_absolute_difference_as_percent_of_the_mean_size": 14.1, "mean_absolute_difference_in_changes_between_members_as_percent_of_their_mean_size": 4.3}, "CCSD(T) against ωB97M-V": {"on_each_member's_sign": {"agree": 2, "disagree": 0, "too_close_to_tell": 1}, "on_each_pair's_order": {"agree": 3, "disagree": 0}, "mean_difference": 2.3, "mean_absolute_difference_as_percent_of_the_mean_size": 24.3, "mean_absolute_difference_in_changes_between_members_as_percent_of_their_mean_size": 11.7}, "ωB97M-V in C-PCM against ωB97M-V": {"on_each_member's_sign": {"agree": 2, "disagree": 0, "too_close_to_tell": 1}, "on_each_pair's_order": {"agree": 3, "disagree": 0}, "mean_difference": 2.97, "mean_absolute_difference_as_percent_of_the_mean_size": 31.3, "mean_absolute_difference_in_changes_between_members_as_percent_of_their_mean_size": 10.0}}}]}